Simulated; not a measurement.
{"formula": "CaCoFeF6", "space_group": "P4_2nm", "property": "infrared spectrum", "method": {"name": "r²SCAN+U (U = 2.3 eV on Co and 2.5 eV on Fe), from the harmonic vibrations at Γ and the Born charges, with those charges from Berry phases, and with the electronic permittivity in HSE06", "program": "dft", "known_error": "In our tests of r²SCAN on 200 measured infrared and Raman lines of 41 crystals, half of the frequencies were within 1.6% and nine in ten within 7%, soft ones worst, but no intensity was compared with a measurement; none of those tests was on a magnet."}, "notes": ["In our tests HSE06's electronic permittivity was 5% below the measured one in MnO, and 7 to 25% below PBEsol+U's in four oxides.", "By symmetry, the optical modes are 3B1 + 9B2, seen in Raman spectra alone; 8A1 + 14E, seen in both Raman and infrared spectra; and 3A2, seen in neither.", "Only a few kinds of bond are examined in naming a mode's motion, so it may also stretch others.", "The lines are at their harmonic, transverse frequencies. Stability away from Γ wasn't calculated. Intensities are areas, averaged over directions and for a mole of the formula as it's written. A relative one has the largest as 100, and is null where symmetry forbids the line. Brackets give the direction of the field that is absorbed. Only the main shares of the kinetic energy are given.", "The remaining notes are on the crystal's structure and ground state.", "In our tests on five chlorides and bromides, the gap in r²SCAN with a U was up to 1.5 eV too narrow. We have tested no fluoride, whose gap may be several eV too narrow.", "r²SCAN+U can choose the wrong magnetic order, or give one to a crystal that really has none."], "structure": {"cell": {"a": 4.874, "c": 9.98}, "sites": [["Ca", "2a", 0, 0, 0], ["Co", "2a", 0, 0, 0.3327], ["Fe", "2a", 0, 0, 0.6671], ["F", "4c", 0.1811, 0.1811, 0.4968], ["F", "4c", 0.2054, 0.2054, 0.1775], ["F", "4c", 0.2071, 0.2071, 0.8261]], "relaxed_in": "r²SCAN+U (U = 2.3 eV on Co and 2.5 eV on Fe)", "starting_structure": "a calculated one from the Alexandria database"}, "values": {"infrared_active_lines": 22, "strongest_line_cm-1": 399, "its_intensity_km_per_mol": 774, "total_intensity_km_per_mol": 2258, "highest_polar_longitudinal_frequency_cm-1": 529, "lines": [{"frequency_cm-1": 40, "symmetry": "B1", "relative_intensity": null, "raman_active": true, "kinetic_energy": "F 100%"}, {"frequency_cm-1": 80, "symmetry": "E (⊥ c)", "relative_intensity": 3, "raman_active": true, "kinetic_energy": "Ca 47%, F 34%, Fe 16%"}, {"frequency_cm-1": 93, "symmetry": "E (⊥ c)", "relative_intensity": 1, "raman_active": true, "kinetic_energy": "Co 42%, F 39%, Fe 15%"}, {"frequency_cm-1": 103, "symmetry": "A2", "relative_intensity": null, "raman_active": false, "kinetic_energy": "F 100%"}, {"frequency_cm-1": 117, "symmetry": "E (⊥ c)", "relative_intensity": 9, "raman_active": true, "kinetic_energy": "F 76%, Fe 16%"}, {"frequency_cm-1": 118, "symmetry": "A2", "relative_intensity": null, "raman_active": false, "kinetic_energy": "F 100%"}, {"frequency_cm-1": 137, "symmetry": "B2", "relative_intensity": null, "raman_active": true, "kinetic_energy": "Fe 29%, F 26%, Co 26%"}, {"frequency_cm-1": 153, "symmetry": "E (⊥ c)", "relative_intensity": 12, "raman_active": true, "kinetic_energy": "F 76%, Co 18%"}, {"frequency_cm-1": 168, "symmetry": "B1", "relative_intensity": null, "raman_active": true, "kinetic_energy": "F 100%"}, {"frequency_cm-1": 171, "symmetry": "E (⊥ c)", "relative_intensity": 23, "raman_active": true, "kinetic_energy": "F 77%, Fe 16%"}, {"frequency_cm-1": 200, "symmetry": "B2", "relative_intensity": null, "raman_active": true, "kinetic_energy": "Co 43%, F 35%, Fe 18%"}, {"frequency_cm-1": 203, "symmetry": "B1", "relative_intensity": null, "raman_active": true, "kinetic_energy": "F 100%"}, {"frequency_cm-1": 209, "symmetry": "E (⊥ c)", "relative_intensity": 0, "raman_active": true, "kinetic_energy": "Fe 50%, F 29%, Ca 15%"}, {"frequency_cm-1": 209, "symmetry": "B2", "relative_intensity": null, "raman_active": true, "kinetic_energy": "F 41%, Ca 35%, Fe 24%"}, {"frequency_cm-1": 216, "symmetry": "A2", "relative_intensity": null, "raman_active": false, "kinetic_energy": "F 100%"}, {"frequency_cm-1": 218, "symmetry": "E (⊥ c)", "relative_intensity": 1, "raman_active": true, "kinetic_energy": "Co 47%, F 32%, Ca 20%"}, {"frequency_cm-1": 247, "symmetry": "A1 (∥ c)", "relative_intensity": 0, "raman_active": true, "kinetic_energy": "Ca 46%, F 27%, Fe 23%"}, {"frequency_cm-1": 257, "symmetry": "E (⊥ c)", "relative_intensity": 0, "raman_active": true, "kinetic_energy": "F 90%"}, {"frequency_cm-1": 259, "symmetry": "A1 (∥ c)", "relative_intensity": 1, "raman_active": true, "kinetic_energy": "Co 49%, Fe 40%"}, {"frequency_cm-1": 271, "symmetry": "E (⊥ c)", "relative_intensity": 0, "raman_active": true, "kinetic_energy": "Co 31%, Fe 28%, Ca 21%"}, {"frequency_cm-1": 299, "symmetry": "E (⊥ c)", "relative_intensity": 0, "raman_active": true, "kinetic_energy": "F 90%"}, {"frequency_cm-1": 305, "symmetry": "E (⊥ c)", "relative_intensity": 0, "raman_active": true, "kinetic_energy": "F 65%, Ca 25%"}, {"frequency_cm-1": 317, "symmetry": "A1 (∥ c)", "relative_intensity": 17, "raman_active": true, "kinetic_energy": "F 89%", "motion": "stretches Co–F"}, {"frequency_cm-1": 322, "symmetry": "A1 (∥ c)", "relative_intensity": 78, "raman_active": true, "kinetic_energy": "F 66%", "motion": "stretches Fe–F"}, {"frequency_cm-1": 324, "symmetry": "B2", "relative_intensity": null, "raman_active": true, "kinetic_energy": "F 98%", "motion": "stretches Fe–F and Co–F"}, {"frequency_cm-1": 349, "symmetry": "A1 (∥ c)", "relative_intensity": 0, "raman_active": true, "kinetic_energy": "F 76%, Ca 20%"}, {"frequency_cm-1": 353, "symmetry": "B2", "relative_intensity": null, "raman_active": true, "kinetic_energy": "F 74%"}, {"frequency_cm-1": 363, "symmetry": "A1 (∥ c)", "relative_intensity": 0, "raman_active": true, "kinetic_energy": "F 97%"}, {"frequency_cm-1": 370, "symmetry": "E (⊥ c)", "relative_intensity": 26, "raman_active": true, "kinetic_energy": "F 80%", "motion": "stretches Fe–F"}, {"frequency_cm-1": 388, "symmetry": "E (⊥ c)", "relative_intensity": 16, "raman_active": true, "kinetic_energy": "F 78%", "motion": "stretches Co–F"}, {"frequency_cm-1": 391, "symmetry": "B2", "relative_intensity": null, "raman_active": true, "kinetic_energy": "F 87%"}, {"frequency_cm-1": 399, "symmetry": "E (⊥ c)", "relative_intensity": 100, "raman_active": true, "kinetic_energy": "F 71%, Ca 25%"}, {"frequency_cm-1": 453, "symmetry": "B2", "relative_intensity": null, "raman_active": true, "kinetic_energy": "F 78%", "motion": "stretches Fe–F and Co–F"}, {"frequency_cm-1": 459, "symmetry": "A1 (∥ c)", "relative_intensity": 0, "raman_active": true, "kinetic_energy": "F 98%", "motion": "stretches Fe–F and Co–F"}, {"frequency_cm-1": 472, "symmetry": "B2", "relative_intensity": null, "raman_active": true, "kinetic_energy": "F 64%, Ca 25%"}, {"frequency_cm-1": 477, "symmetry": "A1 (∥ c)", "relative_intensity": 0, "raman_active": true, "kinetic_energy": "F 98%"}, {"frequency_cm-1": 494, "symmetry": "B2", "relative_intensity": null, "raman_active": true, "kinetic_energy": "F 97%", "motion": "stretches Co–F"}]}, "ground_state": {"method": "r²SCAN+U", "program": "dft", "energy_above_hull_meV_per_atom": 41, "magnetic_order": "ferrimagnetic"}, "notes_on_the_results": {"notes": ["The Born charges, as means over directions and each element's atoms, are 2.41 for Ca, 2.20 for Co, 2.26 for Fe and −1.14 for F. A line's dipole needn't follow from the mean Born charges, since their principal values run from −1.64 to −0.69 for F."]}, "run_times": {"this_property": ["r²SCAN+U finite-difference Γ-point phonons with their ground state (18 atoms, 75 k-points, spin-polarised): 12 min on 16 vCPUs (Intel Xeon).", "r²SCAN+U single point with Berry-phase polarisation, 7 runs (18 atoms, 75 k-points, spin-polarised): 28 to 45 s each on 4 vCPUs (Intel Xeon), summing to 4.8 min.", "r²SCAN+U single point with Berry-phase polarisation, 15 runs (18 atoms, 75 k-points, spin-polarised): 21 to 66 s each on 16 vCPUs (Intel Xeon), summing to 11 min.", "HSE06 single point (18 atoms, 18 k-points, spin-polarised): 2.1 min on 16 vCPUs (Intel Xeon).", "HSE06 DFPT permittivity and Born charges with their ground state (18 atoms, 18 k-points, further k-points of its own for the field's response, spin-polarised): 3.3 min on 32 vCPUs (Intel Xeon).", "Together these used 8.9 vCPU-hours."]}}